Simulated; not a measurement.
{"formula": "InGaAlSb3", "space_group": "Imm2", "property": "self-trapping of a carrier as a small polaron", "of": {"carrier": "hole"}, "method": {"name": "r²SCAN+rVV10 supercell at one k-point, searched from several distortions in PBEsol, with the carrier's self-interaction avoided by taking its energy from an orbital of the distorted, neutral cell and its forces from a run with a twentieth of it", "program": "VASP 6.6.1, with our DFT code for the permittivities", "known_error": "In 34 cases in oxides and halides, of which only three were free holes, it agreed with measurement on whether a carrier traps itself."}, "notes": ["A starting distortion around a single atom was calculated for Sb and In, and for no other element.", "Only a few of the crystal's bonds and sites were distorted, so a trap elsewhere isn't ruled out.", "The values leave out spin–orbit coupling.", "The remaining notes are on the crystal's structure and ground state.", "Without spin–orbit coupling, a narrow gap in r²SCAN+rVV10 of a compound of Sb, Te, Hg or Tl can be too wide as well as too narrow.", "With spin–orbit coupling a gap in r²SCAN+rVV10 is usually too narrow, so it needn't be nearer the real one than the gap without."], "values": {"trapping_energy_eV": 0.0}, "structure": {"cell": {"a": 4.417, "b": 4.424, "c": 18.834}, "sites": [["In", "2a", 0, 0, 0], ["Ga", "2a", 0, 0, 0.3305], ["Al", "2a", 0, 0, 0.6705], ["Sb", "2b", 0, 0.5, 0.2509], ["Sb", "2b", 0, 0.5, 0.5911], ["Sb", "2b", 0, 0.5, 0.9095]], "relaxed_in": "r²SCAN+rVV10", "starting_structure": "a calculated one from the Materials Project"}, "ground_state": {"method": "r²SCAN+rVV10", "program": "our DFT code", "energy_above_hull_meV_per_atom": 13, "magnetic_order": "none"}, "notes_on_the_results": {"notes": ["The supercell has 54 atoms, and its images lie 13.3 Å apart. In that cell, at one mean-value k-point, away from Γ, VASP relaxed four starting distortions with PBEsol, in which none bound the hole, and then the likeliest of them with r²SCAN+rVV10. In r²SCAN+rVV10, at that k-point, the undistorted cell's highest filled orbital is 75% on Sb, 13% on In and 9% on Ga, counting only what lies within spheres about the atoms.", "No self-trapped hole was found. From the likeliest starting structure it spread too far to count as localised in both functionals, even when the forces that it exerts on the atoms were artificially increased. So the trapping energy is given as 0. A large polaron, wider than the cell, isn't ruled out."]}, "run_times": {"this_property": ["Our DFT code, r²SCAN single point, 2 runs (6 atoms): 11 s (48 k-points) and 31 s (200 k-points) on 4 vCPUs (AMD EPYC).", "Our DFT code, r²SCAN single point with band energies, 2 runs (6 atoms, 147 k-points): 13 s (bands at 4 k-points) and 29 s (bands at 110 k-points) on 4 vCPUs (AMD EPYC).", "Our DFT code, r²SCAN DFPT Γ-point phonons, permittivity and Born charges with their ground state (6 atoms, 200 k-points, further k-points of its own for the field's response): 73 s on 16 vCPUs (AMD EPYC)."]}}